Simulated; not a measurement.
{"formula": "BaCa4Co2N4", "space_group": "P4/ncc", "property": "a calculation that gave no result", "of": {"calculation": "magnetocrystalline anisotropy", "settings": {"functional": "r2SCAN", "self-consistent": false}}, "method": {"name": "magnetocrystalline anisotropy, for the crystal as relaxed in r²SCAN", "program": "dft"}, "notes": ["The remaining notes are on the crystal's structure and ground state.", "r²SCAN can choose the wrong magnetic order, or give one to a crystal that really has none."], "caution": "The crystal's structure or ground state is in some doubt; see the notes after the results.", "structure": {"origin_choice": 2, "cell": {"a": 8.317, "c": 12.102}, "sites": [["Ba", "4c", 0.25, 0.25, 0.156], ["Ca", "16g", 0.0844, 0.6302, 0.0944], ["Co", "8f", 0.0931, 0.9069, 0.25], ["N", "16g", 0.069, 0.6257, 0.8951]], "relaxed_in": "r²SCAN", "starting_structure": "a measured one from the Crystallography Open Database"}, "ground_state": {"method": "r²SCAN", "program": "dft", "energy_above_hull_meV_per_atom": 0, "magnetic_order": "antiferromagnetic"}, "notes_on_the_results": {"notes": ["The anisotropy is not settled, since the spins' response to spin–orbit coupling comes out unstable. An unstable response may be the method's fault, or the calculated collinear order may be no minimum.", "The remaining notes are on the crystal's structure and ground state.", "Without a U, the gap in r²SCAN of a compound with moments on an open d shell can be several times too narrow."]}, "run_times": {"this_calculation": ["r²SCAN single point with force-theorem magnetic anisotropy, stopped by an error, 2 runs (88 atoms, 3×3×3 k-mesh, spin-polarised): 31 to 36 min each on 16 vCPUs (AMD EPYC).", "r²SCAN single point with force-theorem magnetic anisotropy, stopped by an error (88 atoms, 3×3×3 k-mesh, spin-polarised): 30 min on 32 vCPUs (AMD EPYC).", "Together these used 34 vCPU-hours."]}}